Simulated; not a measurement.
{"formula": "La3Ti4O12", "space_group": "Amm2", "property": "Bader charges", "method": {"name": "r²SCAN+U (U = 1.4 eV on Ti), with Bader's analysis of the density", "program": "our DFT code", "known_error": "In our tests on over 100 crystals, our DFT code's and VASP's mean charges of an element differed by 0.01 e in the median, and by about 0.3 e at most, in perchlorates, where our DFT code's match a calculation with all the electrons."}, "notes": ["Sites are numbered by element in the order of the structure's list, and are given only where an element's atoms differ by 0.05 e or more.", "A Bader charge is not an oxidation state: in a salt it's usually smaller, and in an alloy it also counts how the atoms share the space.", "Our own script averages the atoms' charges, and gives any maximum of the density on a bond between two like atoms of a non-metal or metalloid to those atoms.", "Electrons between the atoms, as in an electride, count as an atom's unless the density has a maximum there.", "The remaining notes are on the crystal's structure and ground state.", "r²SCAN+U can choose the wrong magnetic order, or give one to a crystal that really has none."], "caution": "The crystal's structure or ground state is in some doubt; see the notes after the results.", "structure": {"cell": {"a": 7.784, "b": 7.741, "c": 7.848}, "sites": [["La", "2a", 0, 0, 0], ["La", "2a", 0, 0, 0.4946], ["La", "2b", 0.5, 0, 0.4945], ["Ti", "8f", 0.2584, 0.2499, 0.7481], ["O", "4c", 0.1995, 0, 0.7515], ["O", "4c", 0.2807, 0, 0.2594], ["O", "4d", 0, 0.207, 0.2456], ["O", "4e", 0.5, 0.2112, 0.7431], ["O", "8f", 0.2381, 0.2381, 0.4998]], "relaxed_in": "r²SCAN+U (U = 1.4 eV on Ti)", "starting_structure": "a calculated one from the Materials Project"}, "values": {"mean_charges_e": {"La": 2.15, "Ti": 2.31, "O": -1.31}, "charges_of_unlike_sites_e": {"O1": -1.32, "O2": -1.29, "O3": -1.35, "O4": -1.25, "O5": -1.32}, "mean_basin_volumes_Å3": {"La": 17.3, "Ti": 6.9, "O": 12.9}}, "ground_state": {"method": "r²SCAN+U", "program": "our DFT code", "energy_above_hull_meV_per_atom": 35, "magnetic_order": "ferromagnetic", "kind_of_order_is_decided_in_this_method": false}, "notes_on_the_results": {"notes": ["The remaining notes are on the crystal's structure and ground state.", "Another structure of this formula, one built by analogy with a form of Nd₃Ti₄O₁₂, in space group Pnma, lies 24 meV per atom below the crystal.", "The magnetic order is undecided, since a rougher run with opposed spins, which are slight within the atomic spheres, ended near or below parallel spins and wasn't followed up.", "The crystal comes out as a metal with its U, which suits insulators: a U favours moments, and an order of charges or orbitals that would open a gap can be missed."]}, "run_times": {"this_property": ["Our DFT code, r²SCAN+U single point with Bader charges (19 atoms, 392 k-points, spin-polarised): 2.0 min on 16 vCPUs (Intel Xeon)."]}}